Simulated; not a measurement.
{"fragment": "cyclo[C(CH2CH3)CH2CH2CH2CH2CH2]", "formula": "C8H15", "face": "Mo(110)", "about": "Part of a network of reactions for the thermal atomic layer deposition of Mo on itself. The slab was cut from the crystal at rev-vdW-DF2's lattice (a = 3.149 Å), and is 6.7 Å thick, with its lowest 50% of atoms held. In rev-vdW-DF2's tests of this slab with Cl, CO and an adatom, a finer k-mesh than the energies' moved an energy of adsorption by up to 0.03 eV (1.5%), a wider cell (where the site was the same) by 0.02 eV (0.8%), and more held layers by 0.02 eV (0.9%), where the percentages are of those energies' mean size. ", "method": "Plane-wave PAW DFT. rev-vdW-DF2 made the structures and vibrations, from starts that learned potentials proposed, and r²SCAN+rVV10, optB88-vdW and RPBE are single points on those structures. optB88-vdW is close kin to rev-vdW-DF2, so their agreement shows little, and RPBE has no dispersion, so it binds large fragments too weakly. A star marks what is adsorbed. Each fragment is alone in its cell on a clean face, where a film that grows is crowded and rough. Energies are electronic, with no zero-point energy unless they say so. The slab is Mo64, with its lowest 32 atoms held, in a cell of 1.12 nm² by 25 Å, with a dipole correction. Its k-mesh is 2×2 shifted for structures and 3×3 for energies, which are extrapolated from a Gaussian smearing of 0.2 eV. Each energy had a search for lower electronic states. rev-vdW-DF2's also tested for a magnet, and the other methods have spin only where it found one. Free molecules and solids were relaxed in rev-vdW-DF2 too, in cells and meshes of their own, and each method has one cutoff for them and the slab. Atoms count as bonded within 1.22 times the sum of their covalent radii plus 0.1 Å, and hollows of different stacking aren't told apart. Wavenumbers are with the slab held still, so by the reduced mass the stretch of a bond to one of its atoms is too low, by up to about half where that atom is much the lighter.", "search": "The learned potential PET-MAD relaxed 64 starts, which were made by docking it at random sites. It then tried 32 changes to the lowest. Another learned potential relaxed 96 more starts. DFT relaxed 5 of the proposed structures.", "known_errors": ["Against 9 binding energies of H, O and small molecules on Ru, Rh and Ir, derived from measurements, the mean absolute error was 0.33 eV (29% of the mean size) in rev-vdW-DF2, 0.49 (43%) in r²SCAN+rVV10, 0.33 (29%) in optB88-vdW and 0.29 (25%) in RPBE. In rev-vdW-DF2, all of them were too strong. RPBE's error is mostly that of NH₃ and two alkanes, which it binds too weakly or not at all. In rev-vdW-DF2, 7 differences between them of over 0.2 eV (0.61 on average) were 25% off, and 100% had the right sign. So rev-vdW-DF2 missed our pass mark (0.2 eV and 25%, with differences under 50% off and 85% right in sign). Trends between faces are barely tested. No measured case had a halogen, a precursor or a large ligand, or was on Mo or a compound.", "A random 75 early fragments were searched again, about three times as hard and from another seed. In rev-vdW-DF2 that found a state over 0.1 eV lower (3% of a mean formation energy) in 6 of them, by at most 0.8 eV. The larger ones among them had had about 50 to 65 starts on PET-MAD, where later ones have 112."], "first_starts_that_became_something_else_on_PET-MAD": {"cyclo[C(CH2CH3)CH2CH2CH2CH2CH]* + H*": 4, "cyclo[C(CHCH3)CH2CH2CH2CH2CH2]* + H*": 2}, "formation_energy_eV": {"reaction": "8 CH4(g) → cyclo[C(CH2CH3)CH2CH2CH2CH2CH2]* + 8.5 H2(g)", "rev-vdW-DF2": 4.8, "r²SCAN+rVV10": 5.36, "optB88-vdW": 4.85, "RPBE": 7.69, "range": "2.89 eV, 51% of their mean size (0.56 eV without RPBE)", "signs": "agree"}, "in_rev-vdW-DF2": {"bonded": "C to 1 Mo (×4); H to 1 Mo (×3)", "bonds_to_the_slab_Å": {"C5–Mo(s)": [2.51], "H6–Mo(s)": [1.92], "C8–Mo(s)": [2.36], "C9–Mo(s)": [2.68], "H10–Mo(s)": [2.07], "C21–Mo(s)": [2.65], "H23–Mo(s)": [2.06]}, "own_bonds_Å": {"C1–C5": 1.53, "C5–H6": 1.22, "C5–C8": 1.5, "C8–C9": 1.52, "C9–H10": 1.15, "C9–C12": 1.54, "C12–C15": 1.52, "C15–C18": 1.52, "C8–C21": 1.52, "C18–C21": 1.54, "C21–H23": 1.15}, "bader_charge_e": -0.42, "bader_charges_e": {"C1": 0.03, "C5": -0.04, "C8": -0.22, "C9": -0.02, "C12": 0.05, "C15": 0.04, "C18": 0.05, "C21": -0.03}, "work_function_eV": {"clean": 4.84, "with_it": 3.73}, "d_band_centre_of_the_bonded_atoms_when_clean_eV": -0.21, "largest_move_of_a_slab_atom_Å": 0.19, "wavenumbers_cm-1": "47 55 60 111 125 142 179 191 213 281 306 342 397 423 465 471 593 689 696 773 822 852 873 889 917 979 1013 1014 1025 1054 1060 1084 1113 1127 1163 1203 1230 1250 1251 1291 1299 1308 1310 1332 1338 1355 1422 1427 1430 1437 1442 1464 1479 1579 1728 2362 2407 2891 2909 2923 2929 2938 2944 2960 2966 2967 2970 2997 3004", "poses_and_their_eV_above_it_on_the_structures_mesh": [["C to 1 Mo (×4); H to 1 Mo (×3)", 0.0], ["C to 1 Mo (×4); H to 1 Mo (×3)", 0.12], ["C to 1 Mo (×3); H to 1 Mo (×3); C to 2 Mo", 0.12], ["C to 1 Mo (×4); H to 1 Mo (×3)", 0.2]], "structure_Å": "C1 0.00 0.00 3.49; H2 0.72 0.69 3.02; H3 -0.96 0.54 3.57; H4 0.35 -0.24 4.51; C5 -0.19 -1.27 2.67; H6 -0.83 -0.85 1.72; H7 -0.97 -1.91 3.11; C8 1.00 -2.10 2.28; C9 0.87 -3.57 2.67; H10 1.54 -4.24 2.02; H11 -0.18 -3.91 2.55; C12 1.37 -3.93 4.08; H13 1.28 -5.02 4.23; H14 0.72 -3.44 4.82; C15 2.81 -3.47 4.27; H16 3.47 -3.99 3.55; H17 3.18 -3.73 5.27; C18 2.91 -1.96 4.04; H19 3.95 -1.61 4.14; H20 2.32 -1.43 4.81; C21 2.38 -1.56 2.65; H22 2.44 -0.47 2.53; H23 3.18 -2.04 1.98; Mo(s) 0.12 -1.49 0.18; Mo(s) 0.99 -4.07 0.03; Mo(s) 2.83 -1.46 0.04"}, "run_times": ["a search for a fragment's poses with the learned potential PET-MAD (87 atoms): 272 s on 16 vCPUs (AMD EPYC).", "relaxations with a learned potential, and not DFT (87 atoms): 18 s on one shared H100.", "rev-vdW-DF2 relaxation of a slab, 6 runs (64 to 87 atoms): 29 to 216 s each on 16 vCPUs (AMD EPYC).", "rev-vdW-DF2 single point on a slab, with a search for lower electronic states, 3 runs (64 to 87 atoms): 20 to 281 s each on 16 vCPUs (AMD EPYC).", "r²SCAN+rVV10 single point on a slab, with a search for lower electronic states, 2 runs (64 to 87 atoms): 145 to 166 s each on 16 vCPUs (AMD EPYC).", "optB88-vdW single point on a slab, with a search for lower electronic states, 2 runs (64 to 87 atoms): 41 to 46 s each on 16 vCPUs (AMD EPYC).", "RPBE single point on a slab, with a search for lower electronic states, 2 runs (64 to 87 atoms): 45 to 49 s each on 16 vCPUs (AMD EPYC).", "rev-vdW-DF2 force constants of an adsorbate by finite differences in the DFT code, 4 runs (87 atoms): 432 to 499 s each on 16 vCPUs (AMD EPYC)."]}